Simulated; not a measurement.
{"formula": "In2SiF8", "space_group": "C2/m", "property": "electric field gradients and quadrupole couplings", "method": {"name": "r²SCAN+rVV10", "program": "dft", "known_error": "In our tests on 74 crystals, 83 quadrupole couplings of various elements lay typically 10% from the measured ones, and within 25% four times in five, though small ones can be far off."}, "notes": ["The gradients are for atoms at rest. Vzz is the tensor's principal value of largest size. A coupling is the size of eQVzz/h, for the isotope's tabulated quadrupole moment Q (Stone, IAEA, INDC(NDS)-0833, 2021). A site's number counts its element's sites in the structure's order.", "Spin–orbit coupling is left out, which can move the gradients at and beside In. In our tests it moved some heavy elements' by next to nothing, and Bi's in Bi₂Se₃ by over half.", "The remaining notes are on the crystal's structure and ground state.", "The gap of a halide in r²SCAN+rVV10 is typically 25 to 35% too narrow, by our tests."], "caution": "Some of these results are doubtful; see the notes after them.", "values": {"sites": {"In": {"Vzz_1e21_V_per_m2": -25.4, "asymmetry": 0.46, "Vzz_axis": "towards a neighbouring F", "isotope": "115In", "quadrupole_coupling_size_MHz": 474, "highest_NQR_line_MHz": 77.7}, "Si": {"Vzz_1e21_V_per_m2": 1.62, "asymmetry": 0.84}, "F1": {"Vzz_1e21_V_per_m2": 13.1, "asymmetry": 0.21}, "F2": {"Vzz_1e21_V_per_m2": -8.81, "asymmetry": 0.68}, "F3": {"Vzz_1e21_V_per_m2": 11.4, "asymmetry": 0.32}}}, "structure": {"cell": {"a": 10.659, "b": 4.746, "c": 6.274, "beta": 94.14}, "sites": [["In", "4i", 0.1226, 0, 0.48], ["Si", "2a", 0, 0, 0], ["F", "4i", 0.1287, 0, 0.848], ["F", "4i", 0.3122, 0, 0.4648], ["F", "8j", 0.0715, 0.2428, 0.1621]], "relaxed_in": "r²SCAN+rVV10", "starting_structure": "a calculated one from the Alexandria database"}, "ground_state": {"method": "r²SCAN+rVV10", "program": "dft", "energy_above_hull_meV_per_atom": 82, "magnetic_order": "none"}, "notes_on_the_results": {"notes": ["By Löwdin's projections, In's p orbital along the axis of Vzz holds 0.47 electrons, and the two across it 0.27 each on average. These counts move charge from anions to cations, so they compare only between sites with like neighbours, and to about 0.03 electron. In our tests such counts followed large changes of a gradient, but not always those of about 10%.", "Where the asymmetry is near 1, Vzz's sign and axis say little."]}, "run_times": {"this_property": ["r²SCAN+rVV10 single point with electric field gradients (11 atoms, 240 k-points): 6 s on 16 vCPUs (AMD EPYC).", "r²SCAN+rVV10 single point (11 atoms, 240 k-points): 7 s on 16 vCPUs (AMD EPYC).", "Together these used 3.5 vCPU-minutes."]}}